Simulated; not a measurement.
{"formula": "Sc2Pd2Au", "space_group": "P4/mbm", "property": "orbital make-up of the electronic states", "method": {"name": "r²SCAN, with Löwdin's projections of the states", "program": "our DFT code", "known_error": "In our tests on 61 crystals, our DFT code and VASP agreed within 0.05 eV on a centre and 1 point on a share nine times in ten, but another choice of orbitals often changes a share by 10 to 60% of itself, and typically moves a centre by 0.1 eV, or by 0.3 for an early metal's d and 0.7 for a metal's p."}, "notes": ["Our DFT code projects the states on free atoms' orbitals, made orthogonal by Löwdin's method, and our own script averages over energy, so counts and shares are approximate.", "A shell's centre is the mean energy of the middle 80% of its filled states, over all its element's atoms, and its marks are the means around their 10% and 90% points. Its count includes its share of the bonds, so a formally empty shell has one too.", "Energies are from the Fermi level, and states are counted down to −12 eV, or −17 for Sc 3d. A shell may have gaps between its marks, so its centre is a mean and needn't be a level. Weight in a distant band can pull a mark far out, and the centre too.", "Densities of states are of both spins, and are converged to about 5%, except beside narrow peaks and in dips. Those at the Fermi level are averaged over about 0.1 eV, so beside a steep edge they take in its tail.", "The rest of the states lies in shells that aren't named, such as most elements' outer s, or in no orbital, as between the atoms. Most metals' empty p shells aren't projected on, so their neighbours' counts and shares take in part of that weight.", "The d shell of Sc is wide enough to take in part of the neighbours' states, so its weight in the filled states and at the Fermi level can be too high.", "These states are calculated without spin–orbit coupling, which would split Au 5d."], "values": {"filled_shells": {"Sc 3d": {"electrons_per_atom": 1.7, "centre_eV": -2.58, "lower_mark_eV": -5.2, "upper_mark_eV": -0.2}, "Pd 4d": {"electrons_per_atom": 9.3, "centre_eV": -3.7, "lower_mark_eV": -5.1, "upper_mark_eV": -2.5}, "Au 5d": {"electrons_per_atom": 9.7, "centre_eV": -4.59, "lower_mark_eV": -5.4, "upper_mark_eV": -2.9}}, "states_at_the_fermi_level_per_eV_per_atom": 0.72, "mean_states_per_eV_per_atom_in_ranges_from_the_fermi_level": {"−1.5 to 0 eV": 0.41, "−0.3 to 0 eV": 0.51, "0 to 0.3 eV": 0.78, "0 to 1.5 eV": 0.78}, "shares_at_the_fermi_level_percent": {"Sc 3d": 60, "Pd 4d": 7, "Au 5d": 2, "the rest": 31}, "states_at_the_fermi_level_per_eV_per_atom_of_its_element": {"Sc 3d": 1.08, "Pd 4d": 0.13, "Au 5d": 0.064}}, "structure": {"cell": {"a": 7.357, "c": 3.351}, "sites": [["Sc", "4g", 0.1718, 0.6718, 0], ["Pd", "4h", 0.369, 0.869, 0.5], ["Au", "2b", 0, 0, 0.5]], "relaxed_in": "r²SCAN", "starting_structure": "a calculated one from the Alexandria database"}, "ground_state": {"method": "r²SCAN", "program": "our DFT code", "energy_above_hull_meV_per_atom": 55, "magnetic_order": "none"}, "notes_on_the_results": {"notes": ["Within 1.5 eV of the Fermi level the density of states, per eV and atom and averaged over about 0.1 eV, is highest (1.23) at the upper end of that range. Within 1.5 eV of the Fermi level it is lowest (0.29) at −0.70 eV."]}, "run_times": {"this_property": ["Our DFT code, r²SCAN single point with density of states (10 atoms, 275 k-points, 1,620-point k-mesh for the density of states): 13 s on 16 vCPUs (AMD EPYC)."]}}